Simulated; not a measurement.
{"formula": "Mg2Al2Se5", "space_group": "P-3m1", "property": "point defect", "of": {"defect": "Se on Al's site"}, "method": {"name": "HSE06 supercell at one k-point, with the atoms held where r²SCAN+rVV10 left them after a search in PBEsol, and corrected for its size", "program": "VASP 6.6.1, with our DFT code for the band gap and the permittivities, and pydefect 0.10.1 for the correction", "known_error": "This sort of defect wasn't checked systematically, but donors' levels deeper than 0.1 eV were 0.3 eV from measured ones on average, and anion vacancies' 0.5 eV; it binds localised holes less deeply than our study in r²SCAN, by up to 2 eV in the widest gaps."}, "notes": ["Charges from +3 to −3 were calculated, in a supercell of 63 atoms whose images lie 10.2 Å apart. There, at one mean-value k-point, away from Γ, VASP relaxed 26 defect structures with PBEsol, and then, with r²SCAN+rVV10, the best at each charge that the defect held. A relaxation stops, often at its first step in the second functional, once it is predicted to gain under 4 meV more in the first or 8 meV in the second, and that gain is counted. One that runs out of steps may have up to 50 meV left. The size correction (after Kumagai and Oba) uses a static permittivity of 7.3 to 10.5 by axis.", "VASP then ran HSE06 on six of the defect's structures and on the perfect cell, with the atoms held. Those are the states that were stable in r²SCAN or might become so, and the hybrid hasn't tested any other charge. The valence-band top is the perfect cell's highest level, moved by r²SCAN's step from its k-point to the true top, and the gap of 2.1 eV is HSE06's by our DFT code.", "Only the nearest neighbours are listed, so longer bonds may be left out.", "The remaining notes are on the crystal's structure and ground state.", "The gap in r²SCAN+rVV10 is typically 20 to 30% too narrow, by our tests."], "caution": "Some of these results are doubtful; see the notes after them.", "values": {"host_band_gap_eV": 2.13, "stable_charges": null, "transition_levels": [{"charges": "+1/0", "above_valence_band_eV": null, "below_conduction_band_eV": null}, {"charges": "0/-1", "above_valence_band_eV": null, "below_conduction_band_eV": null}, {"charges": "-1/-3", "above_valence_band_eV": 1.61, "below_conduction_band_eV": 0.52}]}, "structure": {"cell": {"a": 3.873, "c": 16.034}, "sites": [["Mg", "2d", "1/3", "2/3", 0.099], ["Al", "2d", "1/3", "2/3", 0.67], ["Se", "1a", 0, 0, 0], ["Se", "2d", "1/3", "2/3", 0.3956], ["Se", "2d", "1/3", "2/3", 0.8126]], "relaxed_in": "r²SCAN+rVV10", "starting_structure": "a calculated one from the Materials Project"}, "ground_state": {"method": "r²SCAN+rVV10", "program": "our DFT code", "energy_above_hull_meV_per_atom": 17, "magnetic_order": "none"}, "notes_on_the_results": {"notes": ["As the Fermi level rises through the gap, the defect's charge seems to go from +1 to 0, then −1, then −3. (+1/0) isn't settled: at a charge of 0, the study in r²SCAN, with self-interaction taken out, traps its hole, and the hybrid binds it less than that study does, and by under 0.6 eV if at all, on a structure from that study. The charge of +1 may not be stable at all, since the state at a charge of 0 may lie lower. (0/−1) isn't settled: at a charge of 0, the study in r²SCAN, with self-interaction taken out, traps its hole, and the hybrid binds it less than that study does, and by under 0.6 eV if at all, on a structure from that study. Whatever that state's energy, the charges +1 and −1 cross 0.22 eV above the valence-band top and 1.91 eV below the conduction-band bottom, so the acceptor level is at least that deep. (−1/−3) lies 1.61 eV above the valence-band top and 0.52 eV below the conduction-band bottom. It takes more than one electron at once, but there the charge −2 lies 0.09 eV higher, so near that a negative U isn't shown.", "Counting from the valence-band top, the study from r²SCAN+rVV10's energies, in the same gap, has (0/−1) at 0.72 eV; (−1/−3) at 1.60 eV. That study's energy at a charge of 0 isn't plain r²SCAN's, whose self-interaction tends to spread a carrier. The trapped hole's energy is taken from its orbital, as calculated in the same structure without that carrier.", "At a charge of +1, it has 2 Se at 2.24 to 2.68 Å, where Al had 4 Se at 2.29 to 2.47 Å (of which 2 Se are now 2.76 to 2.78 Å away). At a charge of −1, it has 3 Se at 2.36 to 2.69 Å, where Al had 4 Se at 2.29 to 2.47 Å (of which 1 Se is now 3.49 Å away), and lies 0.7 Å off the site. At a charge of −3, it has 2 Se at 2.46 to 2.76 Å and 2 Al at 2.56 Å, where Al had 4 Se at 2.29 to 2.47 Å (of which 2 Se are now 3.53 to 3.55 Å away), and lies 1.2 Å off the site, and one Se atom has moved 1.1 Å away from the defect's site.", "With self-interaction taken out, the study in r²SCAN traps a hole 0.72 eV from the valence-band top, at a charge of 0. Methods can differ by half an eV or more on such a carrier, even on one structure.", "These further numbers aren't settled. A state at a charge of 0 isn't counted, since a carrier is bound less than in r²SCAN with its self-interaction taken out. If it is counted, then by HSE06's own states, at +1, 0, −1, −2 and −3, (+1/0) lies 0.09 eV above the valence-band top, and (0/−1) lies 0.35 eV above the valence-band top.", "No starting structure put a second hole into the first one's distortion, so a state with two may lie lower than any here, which would deepen its level or add one."]}, "run_times": {"this_property": ["Our DFT code, r²SCAN single point, 2 runs (9 atoms): 9 s (72 k-points) and 9 s (225 k-points) on 4 vCPUs (AMD EPYC).", "Our DFT code, r²SCAN single point with band energies, 2 runs (9 atoms, 72 k-points): 9 s (bands at 3 k-points) and 12 s (bands at 55 k-points) on 4 vCPUs (AMD EPYC).", "Our DFT code, HSE06 single point with band energies (9 atoms, 72 k-points, bands at 1 k-point): 37 s on 16 vCPUs (AMD EPYC).", "Our DFT code, r²SCAN single point with band energies (9 atoms, 144 k-points, bands at 4 k-points): 7 s on 4 vCPUs (AMD EPYC).", "Our DFT code, r²SCAN DFPT Γ-point phonons, permittivity and Born charges with their ground state (9 atoms, 98 k-points, 300-point k-mesh for the density and further k-points of its own for the field's response): 44 s on 16 vCPUs (AMD EPYC).", "pydefect, finite-size charge corrections, 38 runs: 2 to 6 s each on 4 vCPUs (AMD EPYC), summing to 2.4 min.", "Its runs, timed or not, include those on the perfect crystal, and the semilocal search for the defect's structures."]}}